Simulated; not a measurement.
{"compound": "Ga2(tBu)4(C2H6NO)2", "formula": "C20H48Ga2N2O2", "g_per_mol": 488.1, "ligands_with_charges_guessed_from_their_bond_lengths": {"tBu": "C[C-](C)C, bound by 1 C", "C2H6NO": "CN(C)[O-], bound 1 by 1 O to 2 metal atoms, 1 by 1 N and 1 O to 2 metal atoms"}, "crystal": "The start is a measured structure (at 173 K, Mitzel et al., 2004, doi:10.1039/b311781b; COD 7013675). As it's used here, it's in P-1 and is made of molecules, with 2 C20H48Ga2N2O2 in a primitive cell.", "method": "Plane-wave PAW DFT in VASP 6.6.1, at 520 eV, without spin–orbit coupling. rev-vdW-DF2 relaxed the crystal, with its cell and in its starting symmetry unless a mode at Γ proved clearly unstable, and the free molecule. r²SCAN-D4, r²SCAN+rVV10 and, in all but the dearest crystals, PBE0-D4 are single points on those structures. The compound is taken to stay this crystal and to evaporate whole: melting, other crystal forms, the loss of a ligand and decomposition weren't calculated, so a value doesn't show that it can be sublimed. Each molecule is in a cube that keeps it over 9 Å from its images, with a dipole correction. The crystal's k-mesh is 2×2×2 for its energies, in a primitive cell of 8.5×11.0×14.2 Å, and repeats over at least 10.5 Å for its relaxation. PBE0's exact exchange is cut off at 7 Å in both phases. No other size of molecule was tried in the vapour. Its vibrations weren't calculated, so it has no vapour pressure, and the crystal's stability is untested.", "known_errors": ["In a check against measurements, rev-vdW-DF2 met our marks for enthalpies and temperatures, but missed our mark for changes between like compounds. They're mostly halides, carbonyls, cyclopentadienyls and β-diketonates, with no amide or alkoxide. Some vibrations, single points and gases' shapes were redone after its first scores.", "On 69 measured crystals the enthalpy's mean error was 13% in rev-vdW-DF2, 13% in r²SCAN-D4, 19% in r²SCAN+rVV10 and 11% in PBE0-D4, with biases of +8%, +3%, +17% and +3%. Part of that is the measurements', as two of one compound differ by 13% on average, in the 39 that have several. In rev-vdW-DF2 the change between 92 like pairs was off by 14 kJ/mol (81% of its mean size), with the right sign in 40 of the 53 changes of 10 kJ/mol or more.", "On 29, the kelvins at which a measured pressure is reached were off by 8%, 12%, 8% and 12%, in that order of methods, and the pressures by a mean 1.0, 1.6, 1.0 and 1.7 powers of ten. For the 16 metal-organics, hypothetical packings included, log10 of the calculated pressure over the measured one averaged +1.2, +1.9, +0.1 and +2.4, and 9 M(acac)3's entropies of sublimation were 12 to 20% too high, which r²SCAN+rVV10's high enthalpies offset.", "Hypothetical packings were off by 24% in 25 enthalpies and 15% in 6 temperatures, in rev-vdW-DF2. The worst temperature, ZrBr4's, was off by -44%.", "A second DFT program, our DFT code, repeated 44 early crystals' static energies on the same structures. It differed by a mean 1.5% in r²SCAN+rVV10, but was always lower in rev-vdW-DF2: by 4 to 7% for compounds with carbon, and by up to 18% for halides.", "In small crystals, 680 eV (six tested) or finer grids (five) moved the static energies by 0.6% at most. Another 3 Å on the least vacuum and the mesh's least repeat (eleven) moved them by up to 0.3%, or 2% in SbI3. A larger cell for the vibrations moved six crystals' entropies by up to 1.6%, and their lowest optical modes by up to 7%, but in 39 whose first cell had forces of over 0.04 eV/Å it moved the entropy by up to 6%, and in 17 of those a low mode by 10 to 58%. ", "For a random 30 early molecules of over 35 atoms, a longer search of the gas's shapes, from another seed, gained at most 0.6 kJ/mol (0.3% of the static energy). "], "spin": {"net_unpaired_electrons": "0", "about": "No other spin of the crystal's own molecule was calculated. The monomer's spin was chosen separately."}, "sublimation": [{"change": "Ga2(tBu)4(C2H6NO)2, crystal → Ga2(tBu)4(C2H6NO)2, gas", "static_energy_kJ_per_mol": {"rev-vdW-DF2": 146.9, "r²SCAN-D4": 133.5, "r²SCAN+rVV10": 153.8, "PBE0-D4": 122.4, "range": "31.4 kJ/mol, 23% of their mean size"}, "enthalpy_at_298_K_kJ_per_mol_guessed_as_2RT_less": {"rev-vdW-DF2": 141.9, "r²SCAN-D4": 128.5, "r²SCAN+rVV10": 148.9, "PBE0-D4": 117.4, "range": "31.5 kJ/mol, 23% of their mean size"}}, {"change": "1/2 Ga2(tBu)4(C2H6NO)2, crystal → GaC10H24NO (the monomer), gas", "static_energy_kJ_per_mol": {"rev-vdW-DF2": 139.4, "r²SCAN-D4": 138.8, "r²SCAN+rVV10": 151.3, "PBE0-D4": 134.7, "range": "16.6 kJ/mol, 12% of their mean size"}, "enthalpy_at_298_K_kJ_per_mol_guessed_as_2RT_less": {"rev-vdW-DF2": 134.5, "r²SCAN-D4": 133.8, "r²SCAN+rVV10": 146.3, "PBE0-D4": 129.7, "range": "16.6 kJ/mol, 12% of their mean size"}}], "parts_of_the_first_static_energy_kJ_per_mol": {"parting_the_rigid_molecules_in_rev-vdW-DF2": 149.4, "their_relaxing_in_the_gas_in_rev-vdW-DF2": -2.5, "the_D4_term_of_r²SCAN-D4": 89.3, "the_D4_term_of_PBE0-D4": 136.4}, "in_rev-vdW-DF2": {"mean_bonds_Å": {"measured": {"Ga–O": 1.957, "Ga–C": 2.031, "Ga–N": 2.128}, "relaxed_crystal": {"Ga–O": 1.99, "Ga–C": 2.044, "Ga–N": 2.144}, "gas": {"Ga–O": 1.996, "Ga–C": 2.044, "Ga–N": 2.16}}, "crystal": {"density_g_per_cm3": 1.327, "short_contacts_between_molecules_Å": {"O···H": 2.52, "H···H": 2.24, "C···H": 2.91}, "space_group": "P-1", "hall_symbol": "-P 1", "cell_Å_and_degrees": [8.504, 10.954, 14.172, 73.943, 75.583, 80.436], "fractional_sites": "Ga 0.2124 0.4520 0.2558; Ga 0.3320 0.1449 0.2209; O 0.3285 0.4221 0.1259; O 0.2038 0.2589 0.3055; N 0.1002 0.1830 0.3935; N 0.4398 0.3086 0.1187; C 0.1419 0.1982 0.4828; C 0.9310 0.2320 0.3911; C 0.0809 0.6851 0.1398; C 0.8830 0.6042 0.2985; C 0.9315 0.5014 0.1559; C 0.4540 0.6135 0.2527; C 0.4569 0.4152 0.3905; C 0.2284 0.5861 0.4044; C 0.5948 0.0854 0.3414; C 0.6249 0.9615 0.2133; C 0.4120 0.9183 0.3720; C 0.0567 0.1851 0.1145; C 0.2747 0.0116 0.0782; C 0.0810 0.9821 0.2442; C 0.5980 0.3307 0.1333; C 0.4642 0.3002 0.0135; C 0.0125 0.5640 0.2130; C 0.3469 0.5160 0.3307; C 0.5016 0.0236 0.2904; C 0.1790 0.0799 0.1595; H 0.2706 0.1631 0.4827; H 0.0650 0.1403 0.5490; H 0.1201 0.2993 0.4880; H 0.9019 0.2222 0.3225; H 0.9052 0.3336 0.3944; H 0.8526 0.1745 0.4567; H 0.9800 0.7519 0.1114; H 0.1704 0.6631 0.0740; H 0.1392 0.7371 0.1759; H 0.7848 0.6705 0.2670; H 0.9321 0.6547 0.3403; H 0.8240 0.5229 0.3531; H 0.8370 0.5712 0.1229; H 0.8694 0.4189 0.2057; H 0.0201 0.4692 0.0941; H 0.5168 0.6594 0.2916; H 0.3822 0.6903 0.2075; H 0.5493 0.5688 0.2006; H 0.5266 0.4632 0.4238; H 0.5474 0.3591 0.3443; H 0.3867 0.3475 0.4531; H 0.2979 0.6221 0.4460; H 0.1420 0.5236 0.4609; H 0.1564 0.6695 0.3655; H 0.6737 0.0103 0.3837; H 0.5132 0.1357 0.3955; H 0.6761 0.1533 0.2874; H 0.7157 0.8929 0.2506; H 0.5661 0.9076 0.1789; H 0.6942 0.0317 0.1519; H 0.5006 0.8506 0.4120; H 0.3519 0.8618 0.3407; H 0.3185 0.9578 0.4283; H 0.1144 0.2599 0.0519; H 0.9758 0.1425 0.0845; H 0.9787 0.2334 0.1708; H 0.3445 0.0757 0.0126; H 0.1884 0.9715 0.0503; H 0.3607 0.9312 0.1074; H 0.9896 0.9501 0.2150; H 0.1595 0.8963 0.2734; H 0.0152 0.0222 0.3082; H 0.6417 0.4164 0.0765; H 0.6874 0.2473 0.1247; H 0.5814 0.3447 0.2089; H 0.3461 0.2949 0.9977; H 0.5470 0.2137 0.0036; H 0.5191 0.3855 0.9626"}, "gas": {"Ga2(tBu)4(C2H6NO)2": {"search": "The learned potential OrbMol-v2 relaxed 40 shaken starts, with any groups turned, and no other isomer tried. DFT relaxed the shape that it has in the crystal's start, and the potential's lowest. They ended within 0.3 kJ/mol.", "ligand_atoms_at_bonding_distance": "Ga has 2 C and 2 O; Ga has 2 C and 1 N and 1 O", "dipole_D": 1.91, "structure_Å": "Ga 1.214 1.301 -0.062; Ga -1.036 -1.383 0.059; O 1.778 -0.549 -0.260; O -0.714 0.570 -0.036; N -1.998 1.209 -0.324; N 1.085 -1.629 0.386; C -2.278 2.162 0.738; C -1.883 1.892 -1.603; C 1.630 1.165 -2.996; C 3.515 1.952 -1.578; C 1.628 3.494 -2.116; C 3.066 1.705 2.158; C 0.691 1.961 2.876; C 1.753 3.709 1.481; C -1.689 -1.060 2.998; C -1.884 -3.363 2.063; C -3.556 -1.615 1.460; C -1.584 -3.666 -1.726; C -2.998 -1.657 -2.089; C -0.655 -1.664 -2.900; C 1.494 -1.642 1.804; C 1.604 -2.854 -0.255; C 1.993 2.041 -1.796; C 1.675 2.195 1.728; C -2.068 -1.869 1.754; C -1.570 -2.129 -1.764; H -2.333 1.642 1.702; H -3.257 2.621 0.530; H -1.512 2.965 0.795; H -1.619 1.173 -2.388; H -1.123 2.700 -1.577; H -2.862 2.334 -1.844; H 2.205 1.492 -3.887; H 0.563 1.246 -3.256; H 1.859 0.105 -2.814; H 4.043 2.265 -2.502; H 3.839 0.925 -1.342; H 3.862 2.616 -0.769; H 2.171 3.821 -3.026; H 1.898 4.191 -1.309; H 0.554 3.622 -2.326; H 3.390 2.252 3.067; H 3.831 1.875 1.385; H 3.078 0.632 2.401; H -0.309 2.361 2.656; H 1.056 2.480 3.786; H 0.571 0.901 3.142; H 2.011 4.231 2.424; H 0.795 4.129 1.128; H 2.527 3.971 0.744; H -2.393 -1.299 3.821; H -1.740 0.025 2.829; H -0.680 -1.293 3.368; H -2.497 -3.644 2.943; H -2.202 -4.006 1.228; H -0.840 -3.622 2.307; H -4.156 -1.827 2.368; H -3.938 -2.267 0.661; H -3.753 -0.572 1.164; H -2.281 -4.056 -0.967; H -1.921 -4.057 -2.707; H -0.593 -4.103 -1.530; H -3.743 -2.064 -1.389; H -3.278 -2.010 -3.103; H -3.098 -0.562 -2.076; H -1.008 -2.095 -3.860; H -0.657 -0.572 -3.011; H 0.395 -1.967 -2.774; H 2.594 -1.704 1.856; H 1.041 -2.506 2.310; H 1.156 -0.718 2.281; H 1.378 -2.825 -1.324; H 1.125 -3.732 0.207; H 2.696 -2.898 -0.114"}, "GaC10H24NO (the monomer)": {"search": "The learned potential OrbMol-v2 relaxed 56 shaken starts, with its groups turned and its ligands swung about the metal. DFT relaxed the shape that it has in the crystal's start, and the potential's lowest. The second ended lower, by 2.6 kJ/mol.", "net_unpaired_electrons": 0, "ligand_atoms_at_bonding_distance": "Ga has 2 C and 1 N and 1 O", "dipole_D": 2.12, "structure_Å": "Ga -0.091 0.054 -0.185; O 0.525 1.835 0.223; N 0.983 1.032 1.366; C 0.375 1.573 2.583; C 2.442 1.121 1.438; C 0.314 -1.799 -2.404; C 2.028 -1.929 -0.602; C 2.016 0.009 -2.210; C -2.764 1.056 0.438; C -2.082 -1.029 1.675; C -2.698 -1.139 -0.735; C 1.147 -0.971 -1.415; C -2.017 -0.278 0.338; H 0.700 2.620 2.731; H 0.686 0.961 3.444; H -0.715 1.548 2.494; H 2.880 0.760 0.502; H 2.800 0.498 2.273; H 2.747 2.171 1.596; H 0.990 -2.325 -3.107; H -0.364 -1.176 -3.009; H -0.292 -2.567 -1.899; H 2.683 -2.507 -1.285; H 1.428 -2.658 -0.033; H 2.683 -1.406 0.111; H 2.635 0.653 -1.568; H 1.406 0.677 -2.840; H 2.696 -0.552 -2.882; H -3.819 0.874 0.727; H -2.773 1.593 -0.525; H -2.326 1.739 1.181; H -3.139 -1.232 1.940; H -1.642 -0.459 2.507; H -1.566 -2.002 1.626; H -3.764 -1.284 -0.473; H -2.244 -2.139 -0.818; H -2.667 -0.672 -1.733"}}}, "run_times": ["r²SCAN single point on a molecule, to choose its spin, in VASP (74 atoms): 56 s on 32 vCPUs (Intel Xeon).", "rev-vdW-DF2 relaxation of a crystal and its cell in VASP (148 atoms): 954 s on 16 vCPUs (AMD EPYC).", "single points on a crystal, up to r²SCAN+rVV10, in VASP (148 atoms): 959 s on 16 vCPUs (Intel Xeon).", "single points on a crystal, up to PBE0, in VASP (148 atoms): 5,729 s on 32 vCPUs (AMD EPYC).", "rev-vdW-DF2 single point on a molecule in its crystal's shape, in VASP (74 atoms): 145 s on 32 vCPUs (AMD EPYC).", "a search of a molecule's shapes, with the learned potential OrbMol-v2, 3 runs (37 to 74 atoms): 183 to 406 s each on 8 vCPUs (AMD EPYC).", "rev-vdW-DF2 relaxation of a molecule in VASP, 2 runs (74 atoms): 514 to 1,073 s each on 32 vCPUs (AMD EPYC).", "single points on a molecule, up to r²SCAN+rVV10, in VASP (74 atoms): 824 s on 32 vCPUs (AMD EPYC).", "single points on a molecule, up to PBE0, in VASP (74 atoms): 523 s on 32 vCPUs (AMD EPYC).", "r²SCAN single point on a molecule, to choose its spin, in VASP (37 atoms): 60 s on 16 vCPUs (AMD EPYC).", "rev-vdW-DF2 relaxation of a molecule in VASP, 2 runs (37 atoms): 268 to 1,090 s each on 16 vCPUs (AMD EPYC, Intel Xeon).", "single points on a molecule, up to r²SCAN+rVV10, in VASP (37 atoms): 339 s on 16 vCPUs (AMD EPYC).", "single points on a molecule, up to PBE0, in VASP (37 atoms): 365 s on 16 vCPUs (AMD EPYC)."]}